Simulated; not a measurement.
{"formula": "TiVZn6", "space_group": "P-6m2", "property": "relaxed structure and formation energy", "method": {"name": "r²SCAN", "program": "dft", "known_error": "On magnetic metals in our tests, it missed measured formation enthalpies by 0.08 eV per atom and volumes by 2% on average. Its competing phases and elements may have used any of our builds. Put on one zero, their energies agreed within 0.13 meV per atom in nine of ten, but about one magnetic run in fifty ended in another state."}, "notes": ["A learned potential took the relaxation's first steps, and DFT finished it. No distortion of lower symmetry was looked for, except any that an order of spins or orbitals brings, so the crystal may be unstable against one.", "The hull is built from a list of measured and predicted phases of these elements, in the same method. Most of those were relaxed by a learned potential and then loosely by DFT, which in a few left the potential's cell as it was.", "In our tests the cohesive energies of 22 transition metals missed by 0.4 eV per atom on average, and a compound carries its elements' errors in proportion.", "The states at the Fermi level are averaged over about 0.1 eV.", "A label such as Zn1 counts that element's sites, in the structure's order.", "The formation energy is relative to ω-Ti (lower in r²SCAN than its usual form), bcc V and hcp Zn.", "r²SCAN can give a metal moments that are too large, or that the real one lacks, and can choose the wrong order."], "caution": "Some of these results are doubtful; see the notes after them.", "values": {"formation_energy_eV_per_atom": -0.132, "energy_above_hull_meV_per_atom": 34, "cohesive_energy_eV_per_atom": 2.41, "band_gap_eV": 0.0, "states_at_fermi_level_per_eV_per_atom": 0.48, "unenhanced_sommerfeld_coefficient_mJ_per_K2_per_mol_of_atoms": 1.12, "density_g_per_cm3": 7.15, "volume_Å3_per_atom": 14.25, "magnetic_order": "antiferromagnetic", "kind_of_order_is_decided_in_this_method": true, "net_moment_μB_per_formula_unit": 0.0, "dimensions_of_bonding": 3, "is_polar": false, "nearest_neighbours_Å": {"Zn–Zn": 2.67, "Ti–Zn": 2.69, "V–Zn": 2.69}, "neighbours": {"Ti": "12 Zn (6 at 2.69 and 6 at 2.76 Å) [anticuboctahedron]", "V": "12 Zn (6 at 2.69 and 6 at 2.76 Å) [anticuboctahedron]", "Zn1": "8 Zn (4 at 2.67, 2 at 2.74 and 2 at 2.78 Å), 2 V at 2.69 Å and 2 Ti at 2.76 Å [anticuboctahedron]", "Zn2": "8 Zn (4 at 2.67, 2 at 2.73 and 2 at 2.80 Å), 2 Ti at 2.69 Å and 2 V at 2.76 Å [anticuboctahedron]"}, "shortest_distances_of_other_pairs_Å": {"Ti–V": 3.85}, "lowest_mixture_of_other_formulas": [{"formula": "VZn3", "space_group": "Pm-3m", "share_of_atoms": 0.5, "formation_energy_eV_per_atom": -0.106, "structure_is_from": "the Materials Project"}, {"formula": "TiZn2", "space_group": "P6_3/mmc", "share_of_atoms": 0.31, "formation_energy_eV_per_atom": -0.29, "structure_is_from": "the Materials Project"}, {"formula": "Ti5Zn39", "space_group": "C2/m", "share_of_atoms": 0.19, "formation_energy_eV_per_atom": -0.119, "structure_is_by_analogy": true}], "energy_above_that_mixture_meV_per_atom": 34}, "structure": {"cell": {"a": 5.527, "c": 4.309}, "sites": [["Ti", "1a", 0, 0, 0], ["V", "1d", "1/3", "2/3", 0.5], ["Zn", "3j", 0.5012, 0.4988, 0], ["Zn", "3k", 0.8312, 0.1688, 0.5]], "relaxed_in": "r²SCAN", "before_relaxation": {"source": "a calculated one from the Alexandria database", "space_group": "P-6m2", "cell": {"a": 5.556, "c": 4.347}, "sites": [["Ti", "1a", 0, 0, 0], ["V", "1d", "1/3", "2/3", 0.5], ["Zn", "3j", 0.4985, 0.5015, 0], ["Zn", "3k", 0.8318, 0.1682, 0.5]]}}, "notes_on_the_results": {"notes": ["Another structure of this formula, one from Alexandria in space group P4/mmm, lies 31 meV per atom below the crystal. That structure has a formation energy of −0.163 eV per atom and 14.2 Å³ per atom, and is listed with 8 atoms in its primitive cell. On its own mesh of k-points, that structure's gap is zero in r²SCAN.", "A non-collinear magnetic order, of which none was calculated, is likely to be lower.", "In its magnetic order, a distortion shifts atoms by up to 0.01 Å, which is averaged out in the structure that is given."]}, "run_times": {"relaxation_and_ground_state": ["The learned potential PET-OMat, first guess at the structure, which DFT may not use (8 atoms): 8 s on 4 vCPUs (AMD EPYC).", "r²SCAN single point, 6 runs: from 6 s (8 atoms, 392 k-points, light settings) to 27 s (8 atoms, 972 k-points, spin-polarised) on 4 vCPUs (Intel Xeon), summing to 1.9 min.", "r²SCAN single point, 4 runs (16 atoms, spin-polarised): from 9 s to 30 s (both of those: 192 k-points, light settings) on 16 vCPUs, summing to 65 s.", "r²SCAN relaxation, 3 runs (spin-polarised): from 7 s (8 atoms, 441 k-points, 5 steps) to 32 s (16 atoms, 168 k-points, 5 steps) on 16 vCPUs, summing to 62 s.", "r²SCAN single point with band energies (16 atoms, 378 k-points, bands at 192 k-points, spin-polarised): 1.8 min on 16 vCPUs (Intel Xeon).", "Together these used 71 vCPU-minutes."]}}